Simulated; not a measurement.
{"formula": "Bi2I4O13", "space_group": "P2_12_12_1", "property": "the gap in a hybrid made for molecules, with unscreened exchange at long range", "method": {"name": "a long-range corrected hybrid, starting from the crystal as relaxed in r²SCAN", "program": "dft", "settings": {"hybrid": "LC-wPBE"}, "run_in": "LC-ωPBE", "as_run": ["The DFT code calculated the crystal as relaxed in r²SCAN, with no atom moved, in LC-ωPBE, which has no exact exchange at short range and 100% at long range, on PBE."], "in_general": "CAM-B3LYP (Yanai et al., 2004) and LC-ωPBE (Vydrov and Scuseria, 2006) lack a crystal's screening. Spin–orbit coupling and zero-point motion are left out. Allowing for those, in our tests CAM-B3LYP's gaps were 1 to 3 eV too wide in semiconductors and main-group oxides, and LC-ωPBE's 4 to 5, reaching 5 and 7 with partly filled d shells. CAM-B3LYP was within about 1 eV in alkali halides and alkaline-earth fluorides. The DFT code gives the levels and the moments. Our own scripts find the band edges, taking levels between the k-mesh's points from a like hybrid of shorter range.", "caveats": ["Spin–orbit coupling, which is left out, may narrow this gap. In our tests on 266 insulators with bismuth, pooled over methods from PBE and r²SCAN to hybrids and G₀W₀, it took 0.45 eV off the gap in the median, and up to 1.7."]}, "notes": ["The DFT code calculated the crystal as relaxed in r²SCAN, with no atom moved, in LC-ωPBE, which has no exact exchange at short range and 100% at long range, on PBE."], "structure": {"cell": {"a": 5.763, "b": 12.386, "c": 16.952}, "sites": [["Bi", "4a", 0.2115, 0.1535, 0.174], ["Bi", "4a", 0.2317, 0.5127, 0.2031], ["I", "4a", 0.0607, 0.1409, 0.9694], ["I", "4a", 0.1172, 0.5485, 0.9272], ["I", "4a", 0.1839, 0.8286, 0.2368], ["I", "4a", 0.2377, 0.8334, 0.9099], ["O", "4a", 0.0257, 0.0695, 0.3968], ["O", "4a", 0.0384, 0.5076, 0.5588], ["O", "4a", 0.0408, 0.6324, 0.4263], ["O", "4a", 0.0619, 0.1673, 0.5574], ["O", "4a", 0.0787, 0.5358, 0.8203], ["O", "4a", 0.094, 0.9446, 0.5509], ["O", "4a", 0.087, 0.3307, 0.2028], ["O", "4a", 0.0902, 0.8465, 0.8145], ["O", "4a", 0.1012, 0.2897, 0.39], ["O", "4a", 0.0908, 0.9829, 0.2239], ["O", "4a", 0.1068, 0.1528, 0.8147], ["O", "4a", 0.1322, 0.6671, 0.2633], ["O", "4a", 0.1923, 0.717, 0.5606]], "relaxed_in": "r²SCAN", "starting_structure": "a measured one from the Crystallography Open Database"}, "values": {"band_gap_by_LC-ωPBE_in_eV": 9.56}, "notes_on_the_results": {"notes": ["Band gap (LC-ωPBE): 9.56 eV, indirect, from the zone-boundary point k = (0.5, 0, 0.5) to Γ. The least direct gap is 9.57 eV, at Γ. Spin–orbit coupling, which is left out, may narrow this gap. In our tests on 266 insulators with bismuth, pooled over methods from PBE and r²SCAN to hybrids and G₀W₀, it took 0.45 eV off the gap in the median, and up to 1.7. r²SCAN's own gap is 3.62 eV, and direct. Here k is in the reciprocal axes of the conventional cell."]}, "run_times": {"this_calculation": ["LC-ωPBE single point (76 atoms, 4 k-points): 3.8 min on 32 vCPUs (AMD EPYC).", "The DFT code, double-range-separated hybrid single point with band energies (76 atoms, 4 k-points, bands at 7 k-points): 12 min on 32 vCPUs (AMD EPYC).", "Together these used 8.7 vCPU-hours."]}}